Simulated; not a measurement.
{"formula": "KCd4P3", "space_group": "R-3m", "property": "orbital make-up of the electronic states", "method": {"name": "r²SCAN, with Löwdin's projections of the states", "program": "our DFT code", "known_error": "In our tests on 61 crystals, our DFT code and VASP agreed within 0.05 eV on a centre and 1 point on a share nine times in ten, but another choice of orbitals often changes a share by 10 to 60% of itself, and typically moves a centre by 0.1 eV, or by 0.3 for an early metal's d and 0.7 for a metal's p."}, "notes": ["Our DFT code projects the states on free atoms' orbitals, made orthogonal by Löwdin's method, and our own script averages over energy, so counts and shares are approximate.", "A shell's centre is the mean energy of the middle 80% of its filled states, over all its element's atoms, and its marks are the means around their 10% and 90% points. Its count includes its share of the bonds, so a formally empty shell has one too.", "In our tests against measurement (in arXiv:1505.05245 and arXiv:2007.11150), r²SCAN put the d states of Zn and Cd 1.6 to 3.2 eV too high.", "Energies are from the valence-band top, and states are counted down to −17 eV. A shell may have gaps between its marks, so its centre is a mean and needn't be a level. Weight in a distant band can pull a mark far out, and the centre too.", "The shares of the highest filled and the lowest empty state are means over any states that are degenerate with them. Those within 0.3 eV can differ, since a flatter band nearby can outweigh that state."], "caution": "Some of these results are doubtful; see the notes after them.", "structure": {"cell": {"a": 4.366, "c": 35.675}, "sites": [["K", "3a", 0, 0, 0], ["Cd", "6c", 0, 0, 0.1982], ["Cd", "6c", 0, 0, 0.409], ["P", "3b", 0, 0, 0.5], ["P", "6c", 0, 0, 0.2706]], "relaxed_in": "r²SCAN", "starting_structure": "a measured one from the Crystallography Open Database"}, "values": {"filled_shells": {"K 3p": {"electrons_per_atom": 6.0, "centre_eV": -14.4, "lower_mark_eV": -14.5, "upper_mark_eV": -14.4}, "Cd 4d": {"electrons_per_atom": 10.0, "centre_eV": -8.88, "lower_mark_eV": -9.4, "upper_mark_eV": -8.3}, "P 3p": {"electrons_per_atom": 4.7, "centre_eV": -2.38, "lower_mark_eV": -5.4, "upper_mark_eV": -0.8}}, "shares_within_0.3_eV_of_the_valence_band_top_percent": {"P 3p": 90, "Cd 4d": 6, "the rest": 5}, "shares_within_0.3_eV_of_the_conduction_band_bottom_percent": {"P 3p": 18, "the rest": 82}, "shares_of_the_highest_filled_state_percent": {"P 3p": 91, "Cd 4d": 6, "the rest": 4}, "shares_of_the_lowest_empty_state_percent": {"P 3p": 9, "the rest": 91}}, "ground_state": {"method": "r²SCAN", "program": "our DFT code", "energy_above_hull_meV_per_atom": 0, "magnetic_order": "none"}, "notes_on_the_results": {"notes": ["The highest energy at which K 3p holds most of the states is −14.35 eV, and the next band begins 2.85 eV above that.", "The rest of the states lies in shells that aren't named, such as most elements' outer s, or in no orbital, as between the atoms. At the conduction-band bottom it is so large that the named shells are a poor description. Most metals' empty p shells aren't projected on, so their neighbours' counts and shares take in part of that weight.", "The remaining notes are on the crystal's structure and ground state.", "In r²SCAN, a gap as narrow as this crystal's is often half the real one, or less."]}, "run_times": {"this_property": ["Our DFT code, r²SCAN single point with density of states (8 atoms, 8×8×8 k-mesh, 15×15×15 k-mesh for the density of states): 21 s on 16 vCPUs (AMD EPYC)."]}}